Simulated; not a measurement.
{"formula": "Sr2InTaO6", "space_group": "I4/m", "property": "quasiparticle band gap", "method": {"name": "G₀W₀ from r²SCAN, without phonons or spin–orbit coupling, but for the values that name the coupling", "program": "dft", "known_error": "In our tests on 47 oxides of early transition metals, G₀W₀ from r²SCAN was nearly always too wide: by 0.3 eV on average against ten band gaps, and by 1.2 against 37 edges of absorption. With Ti, V or Cr that is probably partly because our basis is incomplete."}, "notes": ["For the gap with spin–orbit coupling, each band edge is moved as the coupling moves it in r²SCAN.", "Excitons absorb light below this gap: by some tens of meV in a covalent semiconductor, by up to several tenths of an eV in an oxide, and by 1 to 4 eV where molecular ions or separate groups, such as NO₂⁻ or VO₄³⁻, hold them.", "The DFT code gives the quasiparticle levels, and our own scripts extrapolate them in plane waves and k-points and interpolate them onto a denser mesh of k-points.", "Coordinates of k are in the reciprocal axes of the conventional cell.", "The remaining notes are on the crystal's structure and ground state.", "A real form can lie above another if it is made at high pressure or temperature. DFT can also misrank two forms, as r²SCAN puts rutile above anatase, and hcp Co above bcc."], "caution": "Some of these results are doubtful; see the notes after them.", "structure": {"cell": {"a": 5.707, "c": 8.248}, "sites": [["Sr", "4d", 0, 0.5, 0.25], ["In", "2a", 0, 0, 0], ["Ta", "2b", 0, 0, 0.5], ["O", "4e", 0, 0, 0.2596], ["O", "8h", 0.2063, 0.3144, 0]], "relaxed_in": "r²SCAN", "starting_structure": "a calculated one from the Materials Project"}, "values": {"band_gap_eV": 6.56, "gap_type": "indirect, but nearly direct", "valence_top_at": "Γ", "conduction_bottom_at": "zone-boundary point k = (0.5, 0.5, 0)", "least_direct_gap_eV": 6.57, "least_direct_gap_at": "zone-boundary point k = (0.5, 0.5, 0)", "numerical_error_eV": 0.08, "quasiparticle_weight_at_valence_top": 0.77, "quasiparticle_weight_at_conduction_bottom": 0.82, "gap_between_the_same_states_in_r²SCAN_eV": 4.88, "gap_between_the_same_states_with_bare_exchange_eV": 15.4, "band_gap_with_spin_orbit_eV": 6.51, "gap_type_with_spin_orbit": "direct, or nearly so", "conduction_bottom_with_spin_orbit_at": "Γ", "least_direct_gap_with_spin_orbit_eV": 6.51}, "measured": ["Measured on Sr2TaInO6 (P21/c): band gap 3.84 eV (powder, diffuse reflectance)."], "ground_state": {"method": "r²SCAN", "program": "dft", "energy_above_hull_meV_per_atom": 7, "band_gap_eV": 4.85, "band_gap_with_spin_orbit_eV": 4.81, "magnetic_order": "none"}, "notes_on_the_results": {"notes": ["Other k-points, in another valley or along a flat band, lie so near an edge in energy that whether the gap is direct is too close to tell. Taken at face value, the valence band is 0.02 eV lower at the zone-boundary point k = (0.5, 0.5, 0) than at Γ.", "In r²SCAN the valence-band top is at the zone-boundary point k = (0.5, 0.5, 0), where G₀W₀'s band is too near its own top to tell which is higher.", "On 27 k-points, with the screening and the empty bands cut off at 100 eV, G₀W₀'s gap is an unconverged 6.27 eV. Extrapolating the mesh, from 16 and 27 points, changes that by −0.02 eV. Extrapolating the basis, by runs with harder PAW files and cutoffs of up to 260 eV on a coarser mesh, and by a remainder that is fitted to higher cutoffs in small cells, changes it by +0.30 eV. The numerical error is about ±0.08 eV, mostly from the basis.", "The remaining notes are on the crystal's structure and ground state.", "The crystal lies 7 meV per atom above another structure of this formula, a measured one (COD 1544359) in space group P2_1/c."]}, "run_times": {"this_property": ["G₀W₀@r²SCAN quasiparticle energies with their ground state, 6 runs (10 atoms): from 7 s (4 k-points, 346 bands, 100 eV screening cutoff) to 37 s (4 k-points, 1,331 bands, 260 eV screening cutoff) on 4 vCPUs (AMD EPYC), summing to 98 s.", "r²SCAN single point with band energies (10 atoms, 4×4×4 k-mesh, bands at 7 k-points): 10 s on 4 vCPUs (AMD EPYC).", "r²SCAN+SOC single point with band energies (10 atoms, 4×4×4 k-mesh, with a search for the band edges over many further k-points): 7 s on 16 vCPUs (AMD EPYC).", "Together these used 9.1 vCPU-minutes."]}}